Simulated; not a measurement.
{"formula": "LaScGe", "space_group": "I4/mmm", "property": "electron–phonon coupling and superconductivity", "method": {"name": "An attempt at harmonic phonons and their coupling to the electrons by linear response in r²SCAN, without spin–orbit coupling, and then at the isotropic Eliashberg equations, with an assumed μ* of 0.13, the conventional value (arXiv:cond-mat/9604124), which we take at the phonons' root mean square energy", "program": "dft", "known_error": "In our tests on 39 superconductors it gave 0.3 to 5.5 times the measured transition temperature, and typically 1.3 times, on 20 its λ was typically 1.5 times the value inferred from experiment, and a few metals that hardly superconduct, or don't, got transitions of up to 12 K."}, "notes": ["Spin fluctuations are left out, and if they are strong here they would lower the transition, or remove it.", "The remaining notes are on the crystal's structure and ground state.", "r²SCAN can give a metal moments that are too large, or that the real one lacks, and can choose the wrong order."], "caution": "Some of these results are doubtful; see the notes after them.", "values": {"electron_phonon_coupling_lambda": null, "superconducting_temperature_K": null}, "structure": {"cell": {"a": 4.371, "c": 16.376}, "sites": [["La", "4e", 0, 0, 0.1771], ["Sc", "4c", 0, 0.5, 0], ["Ge", "4e", 0, 0, 0.382]], "relaxed_in": "r²SCAN", "starting_structure": "a calculated one from the Materials Project"}, "ground_state": {"method": "r²SCAN", "program": "dft", "energy_above_hull_meV_per_atom": 0, "magnetic_order": "ferromagnetic"}, "notes_on_the_results": {"notes": ["No value is given. The ground state has moments, which a run in PBEsol didn't keep, and this calculation is of the crystal without them.", "The run's numbers follow all the same. They may be far off.", "The DFT code relaxed the crystal again in r²SCAN, where its volume is 0.6% smaller. Linear response gave its harmonic phonons and their coupling to the electrons, on a mesh that stands for a supercell 12 Å wide. The electrons' smearing of 0.4 eV, with which the phonons were calculated, can hide a weak charge-density wave. For the sums over the Fermi surface, the phonons and their coupling were interpolated onto a much denser mesh.", "Coupling: λ = 0.69, with 1.26 states per eV per atom at r²SCAN's Fermi level. The density of states is averaged over much less than 0.1 eV, and a mean over that range differs from it. The phonons that couple have a logarithmic mean of 11.2 meV and a root mean square of 13.7 meV, so λ⟨ω²⟩ = 129 meV². That product goes inversely as the mass of the atoms that move, so it weighs light atoms most, and compares the strength of scattering only between crystals of like masses. The highest phonon is 31.7 meV.", "Phonons under 10.1 meV give half of λ. By wavevector, the 37% of the zone that couples most strongly gives half. The three lowest of the 18 branches give 45%. By the atoms that move, La gives 0.37, Sc gives 0.18 and Ge gives 0.14.", "Transition: the isotropic Eliashberg equations give 3.1 K with an assumed repulsion of μ* = 0.13 at the phonons' root mean square energy, 4.2 K with 0.10 and 2.2 K with 0.16. McMillan's formula gives 3.4 K, and Allen and Dynes's 3.5 K.", "The anisotropic equations, which let the gap vary over the Fermi surface as it can in a clean crystal, and follow the density of states away from the Fermi level, give 3.6 K. At a quarter of that temperature, the middle 90% of the states at the Fermi level have gaps of 0.32 to 0.69 meV, a spread of 70% of their mean.", "The coupling makes the electrons 1 + λ = 1.69 times as heavy, and with that their heat capacity over the temperature is γ = 15.12 mJ/(mol K²) per formula unit. The bands alone give a plasma energy of E = 2.4 eV and a Fermi speed of v = 0.22 × 10⁶ m/s, in the mean over directions. Without defects, the London penetration depth is then ħc√(1 + λ)/E = 105 nm. Mitrović's fit gives a superconducting gap of Δ = 0.484 meV for the isotropic transition, and so a coherence length of ħv/(πΔ(1 + λ)) = 55.3 nm.", "With an eighth of the points on the mesh for the Fermi surface, λ comes out 3% lower, and the transition 0.3 K lower. The full mesh's density of states is within 3% of the converged one. The phonons' own mesh wasn't refined. The phonons were calculated directly at none of the wavevectors that would double the primitive cell, so an instability there could be missed."]}, "run_times": {"this_property": ["r²SCAN single point, 2 runs (6 atoms): 8 s (64 k-points) and 13 s (576 k-points) on 4 vCPUs (AMD EPYC).", "r²SCAN relaxation (6 atoms, 243 k-points, 4 steps): 17 s on 4 vCPUs (AMD EPYC).", "r²SCAN DFPT electron–phonon coupling with its ground state, Boltzmann resistivity and Eliashberg equations (6 atoms, 243 k-points, 9-point q-mesh, 4,608-point fine k- and q-mesh): 62 min on 16 vCPUs (AMD EPYC).", "Together these used 17 vCPU-hours."]}}